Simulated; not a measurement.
{"formula": "C5H9N2O8Y", "space_group": "C222_1", "property": "orbital make-up of the electronic states", "method": {"name": "r²SCAN+rVV10, with Löwdin's projections of the states", "program": "our DFT code", "known_error": "In our tests on 61 crystals, our DFT code and VASP agreed within 0.05 eV on a centre and 1 point on a share nine times in ten, but another choice of orbitals often changes a share by 10 to 60% of itself, and typically moves a centre by 0.1 eV, or by 0.3 for an early metal's d and 0.7 for a metal's p."}, "notes": ["Our DFT code projects the states on free atoms' orbitals, made orthogonal by Löwdin's method, and our own script averages over energy, so counts and shares are approximate.", "A shell's centre is the mean energy of the middle 80% of its filled states, over all its element's atoms, and its marks are the means around their 10% and 90% points. Its count includes its share of the bonds, so a formally empty shell has one too.", "What a shell has below the lowest energy that is counted, as in the 2s bands of N, O and F, is left out, so its count can be short.", "Energies are from the valence-band top, and states are counted down to −12 eV. A shell may have gaps between its marks, so its centre is a mean and needn't be a level. Weight in a distant band can pull a mark far out, and the centre too.", "The shares of the highest filled and the lowest empty state are means over any states that are degenerate with them. Those within 0.3 eV can differ, since a flatter band nearby can outweigh that state.", "The rest of the states lies in shells that aren't named, such as most elements' outer s, or in no orbital, as between the atoms. Most metals' empty p shells aren't projected on, so their neighbours' counts and shares take in part of that weight.", "The d shell of Y is wide enough to take in part of the neighbours' states, so its weight in the filled states can be too high.", "The remaining notes are on the crystal's structure and ground state.", "The gap in r²SCAN+rVV10 is typically 20 to 30% too narrow, by our tests."], "values": {"filled_shells": {"N 2p": {"electrons_per_atom": 4.1, "centre_eV": -5.19, "lower_mark_eV": -9.6, "upper_mark_eV": -0.6}, "H 1s": {"electrons_per_atom": 0.7, "centre_eV": -5.9, "lower_mark_eV": -9.5, "upper_mark_eV": -0.4}, "Y 4d": {"electrons_per_atom": 1.1, "centre_eV": -3.81, "lower_mark_eV": -7.1, "upper_mark_eV": -0.6}, "C 2p": {"electrons_per_atom": 2.0, "centre_eV": -5.51, "lower_mark_eV": -8.5, "upper_mark_eV": -3.8}, "O 2p": {"electrons_per_atom": 4.7, "centre_eV": -2.58, "lower_mark_eV": -6.6, "upper_mark_eV": -0.3}}, "shares_within_0.3_eV_of_the_valence_band_top_percent": {"O 2p": 85, "H 1s": 9, "C 2p": 2, "N 2p": 1, "Y 4d": 1, "the rest": 3}, "shares_within_0.3_eV_of_the_conduction_band_bottom_percent": {"C 2p": 51, "N 2p": 19, "O 2p": 14, "Y 4d": 7, "H 1s": 1, "the rest": 8}, "shares_of_the_highest_filled_state_percent": {"O 2p": 83, "H 1s": 8, "N 2p": 4, "C 2p": 2, "the rest": 3}, "shares_of_the_lowest_empty_state_percent": {"C 2p": 51, "N 2p": 33, "O 2p": 3, "H 1s": 1, "the rest": 11}}, "structure": {"cell": {"a": 6.623, "b": 18.414, "c": 8.37}, "sites": [["N", "8c", 0.1401, 0.0604, 0.3333], ["H", "4a", 0.2567, 0, 0], ["H", "4b", 0, 0.1524, 0.25], ["H", "4b", 0, 0.8132, 0.25], ["H", "8c", 0.1586, 0.0054, 0.3275], ["H", "8c", 0.1954, 0.2101, 0.0503], ["H", "8c", 0.237, 0.0911, 0.3996], ["Y", "4b", 0, 0.3568, 0.25], ["C", "4a", 0.4234, 0, 0], ["C", "4b", 0, 0.0933, 0.25], ["C", "4b", 0, 0.873, 0.25], ["C", "8c", 0.2297, 0.2565, 0.971], ["O", "8c", 0.0141, 0.4495, 0.0699], ["O", "8c", 0.1651, 0.0951, 0.7738], ["O", "8c", 0.1748, 0.3183, 0.0161], ["O", "8c", 0.1787, 0.2559, 0.3426]], "relaxed_in": "r²SCAN+rVV10", "starting_structure": "a measured one from the Crystallography Open Database"}, "ground_state": {"method": "r²SCAN+rVV10", "program": "our DFT code", "energy_above_hull_meV_per_atom": 124, "magnetic_order": "none"}, "run_times": {"this_property": ["Our DFT code, r²SCAN+rVV10 single point with density of states (50 atoms, 48 k-points, 567-point k-mesh for the density of states): 2.6 min on 16 vCPUs (AMD EPYC)."]}}